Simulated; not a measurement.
{"formula": "Ba2CaLa", "space_group": "P4mm", "property": "orbital make-up of the electronic states", "method": {"name": "r²SCAN, with Löwdin's projections of the states", "program": "our DFT code", "known_error": "In our tests on 61 crystals, our DFT code and VASP agreed within 0.05 eV on a centre and 1 point on a share nine times in ten, but another choice of orbitals often changes a share by 10 to 60% of itself, and typically moves a centre by 0.1 eV, or by 0.3 for an early metal's d and 0.7 for a metal's p."}, "notes": ["Our DFT code projects the states on free atoms' orbitals, made orthogonal by Löwdin's method, and our own script averages over energy, so counts and shares are approximate.", "The remaining notes are on the crystal's structure and ground state.", "r²SCAN can give a metal moments that are too large, or that the real one lacks, and can choose the wrong order."], "structure": {"cell": {"a": 4.439, "c": 10.753}, "sites": [["Ba", "1a", 0, 0, 0], ["Ba", "1b", 0.5, 0.5, 0.3265], ["Ca", "1a", 0, 0, 0.5721], ["La", "1b", 0.5, 0.5, 0.7594]], "relaxed_in": "r²SCAN", "starting_structure": "a calculated one from the Alexandria database"}, "values": {"filled_shells": null, "shares_at_the_fermi_level_percent": null}, "ground_state": {"method": "r²SCAN", "program": "our DFT code", "energy_above_hull_meV_per_atom": 82, "magnetic_order": "ferromagnetic"}, "notes_on_the_results": {"notes": ["A run for this analysis departs from the ground state's: a moment differs by 0.42 μB. So one of the two isn't converged, or they are in different states. For that reason its figures, which follow, don't count as the crystal's values. Filled states per atom, of the shells that this analysis covers, with their centre, and in brackets their mean energies around the 10% and the 90% mark: Ba 5p, 6.0 electrons at −14.54 eV (−14.75 to −14.34); La 5d, 2.8 electrons at −0.55 eV (−1.27 to −0.13); La 4f, 0.047 electrons at −0.36 eV (−0.86 to −0.07), which are too few for those energies to count. Energies are from the Fermi level, and states are counted down to −12 eV, or −17 for Ba 5p and La 5d. A shell may have gaps between its marks, and a little weight in a distant band can pull either one far out. The d shell of La is wide enough to take in part of its neighbours' states, so its count can be too high. The f shell of La is empty in the free atom, so what is counted in it is mixed in from other states, and depends much on the projection.", "A run for this analysis departs from the ground state's: a moment differs by 0.42 μB. So one of the two isn't converged, or they are in different states. For that reason its figures, which follow, don't count as the crystal's values. States at the Fermi level, per eV and per atom of each element: Ba 5d 0.328, Ca 3d 0.169, La 5d 0.561 and La 4f 0.027. So the states there are 41% Ba 5d, 10% Ca 3d, 35% La 5d, 2% La 4f and 12% in other orbitals. The d shells of Ba, Ca and La are wide enough to take in part of their neighbours' states, so their shares can be too high. All the states, of both spins, per eV and atom: 0.403 at the Fermi level. Below it they average 1.487 over 0.3 eV and 1.213 over 1.5 eV, and above it 1.276 and 2.793. Averaged over about 0.1 eV, the curve that gives those means has 1.326 at its own Fermi level, so the figures at the Fermi level depend much on how the states are smeared and sampled. Within 1.5 eV of the Fermi level, and averaged over about 0.1 eV, that density is highest (9.85) at the upper end of that range. It is lowest (0.54) at the lower end of that range."]}, "run_times": {"this_property": ["Our DFT code, r²SCAN single point with density of states, 8 runs (4 atoms, 1,350-point k-mesh for the density of states, spin-polarised): from 35 s (256 k-points) to 2.0 min (720 k-points) on 16 vCPUs, summing to 8.9 min.", "Of these, the runs added for the analysis of the shells (methods run: r²SCAN) used 67 vCPU-minutes.", "Of these, the runs added for the analysis of the Fermi level (methods run: r²SCAN) used 75 vCPU-minutes.", "A calculation may also rest on runs that weren't added for it."]}}